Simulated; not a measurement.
{"formula": "Na4BiIn3O8", "space_group": "R-3m", "property": "refractive index and optical absorption", "method": {"name": "r²SCAN by independent particles, moved to HSE06's gap, without excitons, local fields, phonons or spin–orbit coupling", "program": "dft", "known_error": "In our tests on 54 crystals with direct gaps over 1.2 eV, it missed the refractive index measured below the gap by 3% on average, while Abbe numbers were about a quarter too high, and absorption near the edge was often only half the measured."}, "notes": ["If p, d or f levels of Bi form a band edge, spin–orbit coupling mixes them, which can brighten a weak or forbidden transition, though not one that parity forbids.", "The onsets share the error of HSE06's gap. In our tests on 31 oxides and halides of Zn, Cd, Ga, In, Ge, Sn or Sb, HSE06's gap was nearly always narrower than the measured one, by 0.55 eV on average.", "Coordinates of k are in the reciprocal axes of the conventional cell.", "The remaining notes are on the crystal's structure and ground state.", "The gap of an oxide of Zn, Cd, In or tetravalent Sn in r²SCAN is often half the real one."], "caution": "Some of these results are doubtful; see the notes after them.", "structure": {"cell": {"a": 6.634, "c": 16.439}, "sites": [["Na", "3a", 0, 0, 0], ["Na", "9e", 0.5, 0, 0], ["Bi", "3b", 0, 0, 0.5], ["In", "9d", 0.5, 0, 0.5], ["O", "6c", 0, 0, 0.2378], ["O", "18h", 0.1577, 0.8423, 0.0939]], "relaxed_in": "r²SCAN", "starting_structure": "a calculated one from the Alexandria database"}, "values": {"refractive_index_at_long_wavelengths": 2.0, "electronic_permittivity": 3.98, "refractive_index_at_589_nm": 2.07, "refractive_index_at_589_nm_by_polarisation": {"across c": 2.11, "along c": 1.98}, "birefringence_at_long_wavelengths": 0.112, "birefringence_at_589_nm": 0.126, "abbe_number": null, "onset_of_direct_absorption_at_1_per_μm_eV": 3.59, "onset_above_band_gap_eV": 1.13, "onset_of_direct_absorption_at_10_per_μm_eV": 3.61, "direct_absorption_at_589_nm_per_μm": 0, "efficiency_of_an_ideal_solar_cell_0.5_μm_thick_by_direct_absorption_percent": 0.6}, "ground_state": {"method": "r²SCAN", "program": "dft", "energy_above_hull_meV_per_atom": 49, "magnetic_order": "none"}, "notes_on_the_results": {"notes": ["Every transition is moved up by 0.73 eV, which makes the least direct gap 3.59 eV, as in HSE06. The band gap in HSE06 is 2.46 eV, and without phonons nothing is absorbed between the two. The calculated cell is nearly 4 copies of a smaller one, whose bands it folds together, so the least direct gap here may be an indirect gap of that smaller cell.", "The transition across r²SCAN's least direct gap, at a point near k = (0.24, 0.01, 0.11) in this cell's folded zone, is weak: its Kane energy 2|p|²/m is 0.44 eV, as a mean over polarisations (0.66 across c and 0.02 along c). The first transition at that point whose mean Kane energy is 1 eV or more lies 1.41 eV higher. But absorption is strong just above that gap, so the transition across the least direct gap doesn't describe the edge.", "Up to 11 eV, the mean ε₂, smoothed by 0.1 eV, has 7 peaks, of which the lowest in energy and the most prominent are 1.9 at 3.8 eV, 2.1 at 4.7 eV, 4.2 at 5.8 eV and 4.9 at 6.5 eV.", "The mean index rises by 0.0597 from 656 to 486 nm, for an Abbe number of 17.9, which doesn't count, since with phonons the crystal would absorb some of that light across its indirect gap.", "Sunlight (AM1.5G) offers 6.7 mA/cm² above the band gap of 2.46 eV, of which a film 500 nm thick on a mirror, with no reflection at its front, absorbs 0.3 by direct transitions. With only the radiative loss of a perfect absorber with that gap, a film's efficiency would be 0.6%."]}, "run_times": {"this_property": ["HSE06 single point with band energies (16 atoms, 50 k-points, bands at 4 k-points): 47 s on 16 vCPUs (Intel Xeon).", "r²SCAN single point with independent-particle optics (16 atoms, 108 k-points, 116 bands, k·p interpolation between the k-points): 62 s on 4 vCPUs (Intel Xeon).", "r²SCAN single point with independent-particle optics (16 atoms, 108 k-points, 1 k-point for the optics, 25 empty bands): 19 s on 4 vCPUs (Intel Xeon).", "Together these used 18 vCPU-minutes."]}}